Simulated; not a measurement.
{"formula": "Nb2InB", "space_group": "P6_3/mmc", "property": "electric field gradients and quadrupole couplings", "method": {"name": "r²SCAN", "program": "dft", "known_error": "In our tests on 74 crystals, 83 quadrupole couplings of various elements lay typically 10% from the measured ones, and within 25% four times in five, though small ones can be far off."}, "notes": ["The gradients are for atoms at rest. Vzz is the tensor's principal value of largest size. A coupling is the size of eQVzz/h, for the isotope's tabulated quadrupole moment Q (Stone, IAEA, INDC(NDS)-0833, 2021).", "Spin–orbit coupling is left out, which can move the gradients at and beside In. In our tests it moved some heavy elements' by next to nothing, and Bi's in Bi₂Se₃ by over half."], "caution": "Some of these results are doubtful; see the notes after them.", "values": {"sites": {"Nb": {"Vzz_1e21_V_per_m2": 4.76, "asymmetry": 0.0, "isotope": "93Nb", "quadrupole_coupling_size_MHz": 36.8, "highest_NQR_line_MHz": 6.14}, "In": {"Vzz_1e21_V_per_m2": -21.4, "asymmetry": 0.0, "Vzz_axis": "along c", "isotope": "115In", "quadrupole_coupling_size_MHz": 399, "highest_NQR_line_MHz": 66.4}, "B": {"Vzz_1e21_V_per_m2": 0.06, "asymmetry": 0.0, "isotope": "11B", "quadrupole_coupling_size_MHz": 0.061, "highest_NQR_line_MHz": 0.03}}}, "structure": {"cell": {"a": 3.233, "c": 14.598}, "sites": [["Nb", "4f", "1/3", "2/3", 0.585], ["In", "2c", "1/3", "2/3", 0.25], ["B", "2a", 0, 0, 0]], "relaxed_in": "r²SCAN", "starting_structure": "a calculated one from the Open Quantum Materials Database"}, "ground_state": {"method": "r²SCAN", "program": "dft", "energy_above_hull_meV_per_atom": 19, "magnetic_order": "none"}, "notes_on_the_results": {"notes": ["By Löwdin's projections, In's p orbital along the axis of Vzz holds 0.95 electrons, and the two across it 0.63 each on average. These counts move charge from anions to cations, so they compare only between sites with like neighbours, and to about 0.03 electron. In our tests such counts followed large changes of a gradient, but not always those of about 10%.", "At Nb and B, a coarser mesh of k-points may change the gradient by up to a quarter, or by 0.04 × 10²¹ V/m² where it is small."]}, "run_times": {"this_property": ["r²SCAN single point with electric field gradients (8 atoms, 3,750 k-points): 11 s on 16 vCPUs (AMD EPYC).", "r²SCAN single point with electric field gradients (8 atoms, 2,000 k-points): 20 s on 4 vCPUs (AMD EPYC).", "r²SCAN single point (8 atoms, 900 k-points): 14 s on 4 vCPUs (AMD EPYC).", "Together these used 5.2 vCPU-minutes."]}}